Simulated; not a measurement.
{"formula": "Cu2MgSiS4", "space_group": "Pmn2_1", "property": "relaxed structure and ground state", "method": {"name": "optB88-vdW", "program": "VASP 6.6.1", "in_general": "The crystal is relaxed with density functional theory in VASP, a plane-wave PAW code, using optB88-vdW, a nonlocal van der Waals functional, with spin. DFT starts from a learned potential's guess (PET-MAD or PET-OMat) where that lies near the starting structure, and from the starting structure too where the guess goes far. A few collinear magnetic orders are tried wherever a moment survives, and the relaxation keeps the starting symmetry unless such an order lowers it. All this is at 0 K, for perfectly ordered crystals, without zero-point energy, spin–orbit coupling or a Hubbard U. VASP gives the energies, forces and stresses, and our own optimiser moves the atoms and the cell, with the stress corrected for the finite cutoff."}, "structure": {"cell": {"a": 7.587, "b": 6.455, "c": 6.219}, "sites": [["Cu", "4b", 0.2478, 0.1775, 0], ["Mg", "2a", 0, 0.3437, 0.4883], ["Si", "2a", 0, 0.6772, 0.9908], ["S", "2a", 0, 0.3587, 0.885], ["S", "2a", 0, 0.6929, 0.338], ["S", "4b", 0.2294, 0.8378, 0.8693]], "relaxed_in": "optB88-vdW", "starting_structure": "a measured one from the Crystallography Open Database", "before_relaxation": {"space_group": "Pmn2_1", "cell": {"a": 7.563, "b": 6.448, "c": 6.179}, "sites": [["Cu", "4b", 0.2474, 0.1775, 0], ["Mg", "2a", 0, 0.3456, 0.4927], ["Si", "2a", 0, 0.6773, 0.9934], ["S", "2a", 0, 0.3632, 0.8857], ["S", "2a", 0, 0.6917, 0.3361], ["S", "4b", 0.2286, 0.8357, 0.8725]]}}, "values": {"volume_Å3_per_atom": 19.04, "density_g_per_cm3": 3.36, "formation_energy_eV_per_atom": -0.794, "band_gap_eV": 1.65, "least_direct_gap_eV": 1.65, "magnetic_order": "none"}, "measured": ["Measured at an unlisted temperature: a = 7.563 Å, b = 6.448 Å and c = 6.179 Å (Liu et al., Journal of Solid State Chemistry, 2013; COD 1562593). The relaxed volume is 1.1% larger. In the measured cell, the relaxed fractional coordinates put every atom within 0.03 Å of its measured place."], "notes_on_the_results": {"notes": ["Relaxed Cu₂MgSiS₄: space group Pmn2_1, 16 atoms in the primitive cell, 19.04 Å³ per atom, 3.36 g/cm³", "Neighbours: Cu has 4 S at 2.31 to 2.34 Å [CuS₄ tetrahedron, angles 104 to 113°]. Mg has 4 S (1 at 2.44, 1 at 2.47 and 2 at 2.48 Å) [MgS₄ tetrahedron]. Si has 4 S at 2.16 Å [SiS₄ tetrahedron]. S1 has 1 Si at 2.16 Å, 2 Cu at 2.33 Å and 1 Mg at 2.47 Å. S2 has 1 Si at 2.16 Å, 2 Cu at 2.32 Å and 1 Mg at 2.44 Å. S3 has 1 Si at 2.16 Å, 2 Cu at 2.31 and 2.34 Å and 1 Mg at 2.48 Å. The shortest Cu–Mg distance is 3.64 Å, Cu–Si 3.72 Å, Cu–Cu 3.76 Å and Mg–Si 3.77 Å.", "Formation energy: −0.794 eV per atom, from fcc Cu (space group Fm-3m), hcp Mg (space group P6_3/mmc), Si (space group Fd-3m) and orthorhombic S₈ (space group Fddd).", "Magnetism: no moments survive from a start with parallel spins.", "Band gap (optB88-vdW): 1.65 eV, direct, at Γ."]}, "run_times": {"this_calculation": ["VASP, optB88-vdW single point, 2 runs (16 atoms): 49 s (3×3×3 k-mesh, spin-polarised, light settings) and 76 s (72 k-points) on 32 vCPUs (AMD EPYC).", "The learned potential PET-OMat, finite-difference Hessian to precondition DFT's relaxation (16 atoms): 11 s on 4 vCPUs (AMD EPYC).", "VASP, optB88-vdW relaxation (16 atoms, 3×3×3 k-mesh, 3 steps): 2.0 min on 32 vCPUs (AMD EPYC).", "VASP, optB88-vdW single point with band energies (16 atoms, 36 k-points, bands at 76 k-points): 1.9 min on 32 vCPUs (AMD EPYC).", "Together these used 3.2 vCPU-hours."]}}